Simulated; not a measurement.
{"material": "amorphous SiO₂/largely crystalline HfO₂ with an oxide layer of Li, at 3.6×10¹⁴ cations/cm²", "family": "thinner and thicker dipole layers between amorphous silica and largely crystalline hafnia", "design": {"dopant": "Li", "codopant": null, "share": 50, "cations": 4}, "added_cations_1e14_per_cm2": {"Li": 3.63}, "method": "Learned potentials made this structure. NEP89 quenched the two films, and PET-MAD relaxed them, and then, with every mass set to 25 u, melted the middle of the stack at 5000 K, held it at 3200 K for 4.5 ps, cooled it to 1400 K in 9 ps and then to 100 K, and relaxed it. r²SCAN at 500 eV (PAW, Γ point, dipole correction) then relaxed it for up to 12 steps, towards 0.12 eV/Å. Atoms tagged 0 stayed where the potentials put them, and those tagged 2 moved as one body. The undoped stacks' and crystalline oxides' values were calculated beforehand in the DFT code, with the same PAW files. A threshold shift is the vacuum step of a blank, which is the same stack with a layer of HfO₂, less this stack's. The blank's layer has as many cations as this one. What HSE06 adds to the blank is taken from a blank with eight. No cell was tested for whether bonds still join the silica to the hafnia.", "check_against_measurements": "At this dose the method failed its check. With La, Al and Y, mean shifts from the blank were 0.165 V off, where predicting no shift gives 0.166, though the three came out in the measured order. From the stack with no layer, which wasn't the check's zero, they were 0.05 V off. The measured values were interpolated or scaled from other doses, and the other elements and quantities are unchecked at this one. No measured shift was compared for Li.", "limits": "There is no silicon channel, gate metal or fixed charge, and the layer was put at the interface by hand. The potentials have no explicit long-range electrostatics. PET-MAD's energies favour large dipoles more than r²SCAN's do, so it probably exaggerates differences between layers. The slab's free faces can set its gap. The melt's height is fixed by an assumed volume for each oxide, which the added thickness mostly repeats.", "note": "This is one small glass. Its step scatters from glass to glass by 0.6 to 1.2 V, depending on the layer, so only the mean of many is a prediction. A state's shares are as the DFT code divides it among the atoms, and another division would give other shares.", "zero_of_the_shifts": "The blank only adds HfO₂ to HfO₂, which should shift nothing, yet its vacuum step lies 0.21 ± 0.05 V from that of the stack with no layer, for an unknown cause. So the zero of these shifts is unsure by about that much, and those from the blank were mostly more negative than the measured ones.", "threshold_shift_of_all_cells_V": {"mean": -0.721, "standard_error": 0.085, "cells": 127, "mean_from_the_stack_with_no_layer": -0.509}, "r2SCAN": {"vacuum_step_hafnia_less_silica_eV": -1.747, "slab_gap_eV": 4.159, "highest_filled_state_shares": {"O": 0.94, "Si": 0.03, "Hf": 0.0, "Li": 0.02}, "lowest_empty_state_shares": {"O": 0.39, "Si": 0.0, "Hf": 0.61, "Li": 0.0}, "threshold_shift_V": -0.139, "largest_force_left_eV_per_angstrom": 0.097, "dopants": {"Li": {"effective_coordination_number": 3.63, "oxygen_bond_angstrom": 2.065, "share_of_its_oxygens_on_Si": 0.5, "share_of_its_oxygens_on_Hf": 0.86}}, "Si_O_Si_bridges": 42, "oxygens_on_one_Si": 13, "O_O_bonds": 0}, "structure_from_the_learned_potentials": {"cell_angstrom": [10.5, 10.5, 28.0], "elements": "O O Si O Si Si Si O O O O Si O O O O O O O Si O Si O Si O Si Si O O Si O Si O O O O O Si O O Si O Si Si O O Si O O O O Si Si O O O Si O Si O O O O O O O O Si O Si Si O Hf O O Hf O Hf O O Hf O Hf O O O O O Hf Hf O O Hf O O O O Hf O O Hf O O O O O O O Hf Hf O O O O Hf O Hf O Hf Hf O O Hf Hf Hf O O Hf O O Hf O Hf O O O O Hf O Hf O O O O Li Li Li O O Li", "tags": "011100011011011010010101011011011011110001000101111110110001100010011101221111111222212112211211212112111122122121222221122211212222211122112121111111", "positions_angstrom": [[1.367, 3.552, 9.379], [1.881, 5.096, 11.418], [6.998, 4.679, 9.849], [4.42, 4.377, 12.764], [2.68, 0.043, 7.584], [1.785, 3.06, 7.883], [7.221, 2.867, 6.268], [5.374, 0.314, 15.215], [8.856, 8.869, 11.246], [1.906, 1.447, 7.816], [6.278, 9.162, 11.783], [4.957, 8.38, 12.33], [5.672, 4.278, 8.971], [5.869, 6.673, 18.048], [4.398, 8.971, 13.799], [3.459, 10.0, 8.93], [3.545, 2.077, 13.643], [0.466, 3.497, 6.958], [2.461, 7.602, 8.91], [9.95, 2.573, 13.2], [6.526, 1.433, 5.867], [0.39, 10.066, 13.818], [8.234, 2.994, 7.62], [7.536, 9.738, 10.93], [9.153, 5.465, 6.89], [5.714, 5.361, 12.626], [7.31, 2.269, 11.592], [6.089, 9.77, 7.101], [7.799, 0.775, 11.301], [5.166, 1.516, 16.286], [8.081, 5.749, 9.209], [10.476, 8.824, 11.13], [0.43, 2.959, 11.943], [5.876, 3.805, 6.481], [1.258, 1.754, 18.043], [0.47, 7.296, 11.169], [6.406, 5.38, 11.17], [1.668, 3.554, 10.983], [10.291, 7.312, 8.203], [7.688, 7.738, 7.678], [4.943, 3.433, 7.792], [3.751, 1.4, 17.052], [8.811, 6.591, 8.011], [9.366, 3.856, 6.738], [3.839, 0.305, 6.436], [3.877, 8.456, 11.094], [5.399, 0.698, 6.833], [3.087, 2.768, 11.164], [10.428, 5.717, 13.03], [5.197, 6.862, 12.766], [3.326, 6.304, 18.236], [1.188, 6.319, 12.214], [10.304, 5.307, 14.578], [5.242, 8.067, 8.891], [7.677, 3.296, 10.398], [10.394, 1.156, 13.829], [3.756, 8.474, 9.462], [8.5, 3.417, 5.348], [6.584, 8.789, 8.268], [5.721, 2.288, 11.948], [2.201, 7.123, 13.162], [1.533, 9.385, 7.288], [3.312, 3.668, 7.581], [7.314, 9.8, 9.317], [6.956, 4.384, 16.876], [0.505, 9.265, 9.68], [5.182, 1.82, 8.023], [5.579, 9.189, 15.377], [8.303, 2.652, 12.876], [4.189, 2.787, 12.389], [1.046, 8.33, 8.466], [0.673, 9.761, 12.238], [8.492, 9.651, 21.117], [4.994, 0.586, 22.644], [8.526, 4.304, 19.061], [2.98, 2.736, 18.408], [6.864, 9.431, 16.722], [8.533, 8.076, 15.516], [1.73, 9.88, 14.72], [0.241, 6.623, 18.375], [10.299, 3.069, 18.511], [10.239, 5.519, 20.836], [1.487, 4.4, 21.121], [3.242, 0.263, 20.833], [3.24, 5.51, 20.826], [9.683, 9.045, 14.235], [10.242, 0.268, 20.825], [6.745, 4.866, 13.767], [2.922, 7.62, 14.936], [6.742, 6.986, 22.218], [1.49, 0.585, 22.646], [4.075, 6.056, 15.455], [8.212, 0.482, 17.068], [1.487, 3.027, 22.595], [8.451, 7.478, 17.516], [8.648, 1.833, 18.451], [4.986, 3.028, 22.599], [1.519, 5.602, 17.283], [3.239, 2.984, 20.639], [1.239, 5.638, 15.251], [6.952, 3.153, 18.546], [8.489, 5.839, 22.652], [8.137, 1.752, 15.593], [1.539, 4.184, 19.03], [3.066, 4.053, 16.924], [1.566, 9.298, 18.884], [10.24, 8.242, 20.638], [6.74, 8.24, 20.635], [6.756, 8.311, 18.505], [10.241, 6.989, 22.224], [4.991, 5.837, 22.64], [1.932, 7.744, 16.69], [10.242, 2.992, 20.638], [5.453, 2.902, 15.461], [3.242, 6.984, 22.214], [3.241, 8.236, 20.63], [10.242, 1.735, 22.219], [6.742, 0.267, 20.828], [6.742, 1.733, 22.223], [4.814, 5.299, 17.14], [4.329, 8.639, 16.319], [8.492, 0.585, 22.645], [1.491, 9.65, 21.117], [3.241, 1.733, 22.223], [10.191, 8.472, 18.432], [5.0, 3.846, 18.81], [8.49, 8.28, 22.591], [3.275, 8.292, 18.294], [4.99, 8.278, 22.588], [8.493, 3.027, 22.593], [4.99, 4.395, 21.12], [6.742, 5.515, 20.829], [8.491, 4.402, 21.123], [6.283, 1.472, 17.519], [9.067, 6.138, 15.236], [8.438, 9.541, 19.033], [1.493, 8.279, 22.59], [4.992, 9.649, 21.117], [6.728, 8.264, 14.667], [7.389, 3.548, 15.087], [1.493, 5.838, 22.647], [4.97, 9.277, 18.964], [6.736, 2.988, 20.642], [9.843, 3.705, 14.433], [8.931, 5.616, 17.601], [3.628, 3.722, 14.771], [1.526, 0.288, 16.592], [9.738, 9.664, 16.761], [10.349, 4.315, 17.038], [3.379, 0.288, 14.053]]}, "structure_after_r2SCAN": {"cell_angstrom": [10.5, 10.5, 28.0], "elements": "O O Si O Si Si Si O O O O Si O O O O O O O Si O Si O Si O Si Si O O Si O Si O O O O O Si O O Si O Si Si O O Si O O O O Si Si O O O Si O Si O O O O O O O O Si O Si Si O Hf O O Hf O Hf O O Hf O Hf O O O O O Hf Hf O O Hf O O O O Hf O O Hf O O O O O O O Hf Hf O O O O Hf O Hf O Hf Hf O O Hf Hf Hf O O Hf O O Hf O Hf O O O O Hf O Hf O O O O Li Li Li O O Li", "tags": "011100011011011010010101011011011011110001000101111110110001100010011101221111111222212112211211212112111122122121222221122211212222211122112121111111", "positions_angstrom": [[1.367, 3.552, 9.379], [1.962, 5.186, 11.354], [6.991, 4.702, 9.842], [4.48, 4.468, 12.81], [2.68, 0.043, 7.584], [1.785, 3.06, 7.883], [7.221, 2.867, 6.268], [5.559, 0.465, 15.114], [8.887, 8.954, 11.268], [1.906, 1.447, 7.816], [6.31, 9.213, 11.748], [4.988, 8.459, 12.293], [5.672, 4.278, 8.971], [6.05, 6.913, 17.897], [4.476, 9.11, 13.746], [3.459, 10.0, 8.93], [3.599, 2.179, 13.644], [0.466, 3.497, 6.958], [2.461, 7.602, 8.91], [10.06, 2.657, 13.184], [6.526, 1.433, 5.867], [0.491, 10.148, 13.77], [8.234, 2.994, 7.62], [7.566, 9.8, 10.917], [9.153, 5.465, 6.89], [5.757, 5.462, 12.608], [7.373, 2.34, 11.601], [6.089, 9.77, 7.101], [7.81, 0.837, 11.299], [5.371, 1.681, 16.18], [8.081, 5.749, 9.209], [10.5, 8.875, 11.14], [0.543, 3.034, 11.94], [5.876, 3.805, 6.481], [1.475, 1.947, 17.95], [0.464, 7.343, 11.189], [6.382, 5.439, 11.13], [1.751, 3.633, 10.96], [10.291, 7.312, 8.203], [7.688, 7.738, 7.678], [4.943, 3.433, 7.792], [3.955, 1.594, 16.948], [8.811, 6.591, 8.011], [9.366, 3.856, 6.738], [3.839, 0.305, 6.436], [3.888, 8.516, 11.084], [5.399, 0.698, 6.833], [3.188, 2.876, 11.143], [10.562, 5.752, 13.037], [5.217, 6.952, 12.753], [3.532, 6.495, 18.161], [1.273, 6.392, 12.187], [10.453, 5.395, 14.598], [5.242, 8.067, 8.891], [7.704, 3.344, 10.387], [10.496, 1.233, 13.811], [3.756, 8.474, 9.462], [8.5, 3.417, 5.348], [6.584, 8.789, 8.268], [5.796, 2.394, 11.996], [2.292, 7.237, 13.092], [1.533, 9.385, 7.288], [3.312, 3.668, 7.581], [7.314, 9.8, 9.317], [7.131, 4.566, 16.787], [0.505, 9.265, 9.68], [5.182, 1.82, 8.023], [5.701, 9.342, 15.306], [8.419, 2.747, 12.84], [4.258, 2.889, 12.397], [1.046, 8.33, 8.466], [0.746, 9.844, 12.189], [8.721, 9.841, 21.008], [5.223, 0.776, 22.536], [8.74, 4.489, 18.95], [3.201, 2.923, 18.302], [7.051, 9.592, 16.613], [8.623, 8.176, 15.446], [1.847, 9.952, 14.645], [0.386, 6.77, 18.3], [10.512, 3.248, 18.402], [10.468, 5.709, 20.727], [1.716, 4.59, 21.012], [3.471, 0.453, 20.724], [3.469, 5.7, 20.718], [9.79, 9.116, 14.178], [10.471, 0.458, 20.716], [6.858, 5.021, 13.699], [2.992, 7.794, 14.862], [6.971, 7.176, 22.109], [1.719, 0.775, 22.537], [4.207, 6.284, 15.409], [8.41, 0.648, 16.967], [1.716, 3.217, 22.487], [8.649, 7.663, 17.436], [8.862, 2.023, 18.325], [5.216, 3.218, 22.49], [1.722, 5.799, 17.23], [3.468, 3.174, 20.53], [1.386, 5.854, 15.211], [7.166, 3.332, 18.436], [8.718, 6.028, 22.543], [8.284, 1.918, 15.512], [1.753, 4.374, 18.925], [3.268, 4.238, 16.823], [1.785, 9.494, 18.797], [10.469, 8.431, 20.53], [6.97, 8.43, 20.526], [6.97, 8.508, 18.42], [10.47, 7.179, 22.115], [5.22, 6.027, 22.532], [2.07, 7.918, 16.666], [10.471, 3.182, 20.529], [5.654, 3.059, 15.352], [3.471, 7.173, 22.105], [3.47, 8.426, 20.522], [10.471, 1.925, 22.11], [6.972, 0.457, 20.719], [6.971, 1.923, 22.114], [5.009, 5.498, 17.041], [4.447, 8.85, 16.261], [8.721, 0.775, 22.536], [1.72, 9.84, 21.008], [3.47, 1.923, 22.115], [10.425, 8.649, 18.314], [5.21, 4.048, 18.715], [8.719, 8.47, 22.482], [3.498, 8.483, 18.211], [5.219, 8.468, 22.48], [8.722, 3.217, 22.484], [5.219, 4.585, 21.012], [6.971, 5.704, 20.72], [8.72, 4.592, 21.014], [6.472, 1.64, 17.431], [9.173, 6.21, 15.209], [8.664, 9.735, 18.924], [1.722, 8.469, 22.481], [5.221, 9.839, 21.008], [6.81, 8.356, 14.616], [7.586, 3.738, 15.001], [1.722, 6.028, 22.538], [5.195, 9.484, 18.869], [6.965, 3.178, 20.533], [9.984, 3.788, 14.419], [9.151, 5.797, 17.496], [3.762, 3.799, 14.776], [1.642, 0.474, 16.519], [9.943, 9.857, 16.658], [10.568, 4.474, 16.91], [3.459, 0.392, 13.981]]}, "run_times": ["melt and quench of 2 cells with the learned potential PET-MAD, 64 runs (150 atoms): 2,123 to 4,184 s each on 4 vCPUs (AMD EPYC, Intel Xeon).", "r²SCAN relaxation, 127 runs (150 atoms): 63 to 584 s each on 16 vCPUs (AMD EPYC, Intel Xeon).", "HSE06 single point, 4 runs (150 atoms): 293 to 664 s each on 16 vCPUs (AMD EPYC)."]}